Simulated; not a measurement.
{"step": "cyclo[C(CH2CH3)(SiH)CHCHCHCH]* → (EtCp)* + SiH*", "abbreviations": {"EtCp": "ethylcyclopentadienyl, C7H9"}, "face": "CoSi₂(111)", "about": "Part of a network of reactions for the thermal atomic layer deposition of CoSi2 on itself. The slab was cut from the crystal at rev-vdW-DF2's lattice (a = 5.349 Å), and is 10.7 Å thick, with its lowest 50% of atoms held and Si outermost. In rev-vdW-DF2 it had the lowest surface energy of 18 endings of 9 low-index faces that aren't polar, each in its smallest cell, at chemical potentials midway between those of the film's equilibria with its two neighbouring solids. In rev-vdW-DF2's tests of this slab with Cl, CO and an adatom, a finer k-mesh than the energies' moved an energy of adsorption by up to 0.02 eV (1.6%), a wider cell (where the site was the same) by 0.01 eV (1.2%), and more held layers by 0.09 eV (7.5%), where the percentages are of those energies' mean size.", "method": "Plane-wave PAW DFT in our DFT code. rev-vdW-DF2 made the structures and vibrations, from starts that learned potentials proposed, and r²SCAN+rVV10, optB88-vdW and RPBE are single points on those structures. optB88-vdW is close kin to rev-vdW-DF2, so their agreement shows little, and RPBE has no dispersion, so it binds large fragments too weakly. A star marks what is adsorbed. Each fragment is alone in its cell on a clean face, where a film that grows is crowded and rough. Energies are electronic, with no zero-point energy unless they say so. The slab is Co36Si72, with its lowest 54 atoms held, in a cell of 1.12 nm² by 30 Å, with a dipole correction. Its k-mesh is 2×2 shifted for structures and 3×3 shifted for energies, which are extrapolated from a Gaussian smearing of 0.2 eV. Each energy had a search for lower electronic states. rev-vdW-DF2's also tested for a magnet, and the other methods have spin only where it found one. Wavenumbers are with the slab held still, so by the reduced mass the stretch of a bond to one of its atoms is too low, by up to about half where that atom is much the lighter. Reactants and products are each at their lowest found, and apart, from runs that aren't among those timed here. Atoms count as bonded within 1.22 times the sum of their covalent radii plus 0.1 Å, and hollows of different stacking aren't told apart.", "search": "The learned potential PET-MAD began 18 scans and 40 guesses with the bonds half made, and refined the lowest, which it also tried at 24 other places. Another learned potential climbed from 32 copies of the lowest tops. DFT tried 2 of the lowest paths, and a lower one may exist. Moves between sites and conformers are taken to be faster than the step. One calculator jumped between all these structures, which is the likely cause of any warning on its trajectory's energy.", "known_errors": ["Against 15 barriers of small molecules on Ru, Rh, Ir and NiAl, derived from measurements (three are those of functionals that match molecular beams, one of them RPBE), the mean absolute error was 0.41 eV (46% of the mean size) in rev-vdW-DF2, 0.50 (55%) in r²SCAN+rVV10, 0.35 (39%) in optB88-vdW and 0.16 (18%) in RPBE. On average rev-vdW-DF2 put the 7 from the gas 0.56 eV (77%) too low, the 5 splittings on the surface 0.29 eV (31%) too low and the 3 recombinations 0.28 eV (22%) too high. In rev-vdW-DF2, 29 differences between them of over 0.2 eV (0.87 on average) were 58% off, and 86% had the right sign. So rev-vdW-DF2 missed our pass mark (0.2 eV and 25%, with differences under 50% off and 85% right in sign). RPBE met it. Trends between faces are barely tested. No measured case had a halogen, a precursor or a large ligand, or was on Mo or a silicide.", "A random 162 steps were searched again on PET-MAD alone, about three times as hard and from another seed. In rev-vdW-DF2 its top was over 0.1 eV lower (about 14% of a typical barrier) in 24, and that much higher in 11. Only 10 of the lower ones were converged saddles that lead to the products, and those were at most 0.5 eV lower.", "As a test of the program alone, VASP made r²SCAN+rVV10 single points on the same structures for 1099 steps of smaller fragments without spin. Its barriers differed from our DFT code's by a mean 0.004 eV (0.6% of their mean size), and by at most 0.03."], "outcome": "The top is a saddle that was converged on DFT's forces, with a negative curvature along its mode. DFT relaxations from its two sides gave the structures before and after it. Those could stop at 0.05 eV/Å, so either may be a shelf and no true minimum.", "top_above_the_reactants_eV": {"rev-vdW-DF2": 0.66, "r²SCAN+rVV10": 0.69, "optB88-vdW": 0.67, "RPBE": 0.8, "range": "0.14 eV, 20% of their mean size (0.03 eV without RPBE)"}, "reaction_energy_eV": {"rev-vdW-DF2": -0.24, "r²SCAN+rVV10": -0.62, "optB88-vdW": 0.01, "RPBE": -0.14, "range": "0.63 eV, 250% of their mean size (0.63 eV without RPBE)", "signs": "too near zero to tell"}, "rates": {"about": "By transition-state theory, at kT/h over the highest in free energy of the top and the two sides, with no tunnelling, diffusion or count of equivalent paths. Where two fragments meet, a constant is per site, and is to be multiplied by both coverages. The adsorbate's atoms vibrate harmonically on a rigid slab, with imaginary modes and those under 50 cm⁻¹ raised to that, which understates the entropy of what is loosely bound.", "°C": [200, 300, 400], "forward": {"rev-vdW-DF2_zero_point_change_to_the_top_eV": -0.03, "rev-vdW-DF2_prefactor_over_the_top_at_300_°C_per_s": "1.3e+12", "log10_rate_constant_per_s": {"rev-vdW-DF2": [5.4, 6.6, 7.4], "r²SCAN+rVV10": [5.1, 6.4, 7.2], "optB88-vdW": [5.3, 6.5, 7.4], "RPBE": [4.0, 5.4, 6.4], "range": [1.4, 1.2, 1.0], "range_without_RPBE": [0.3, 0.2, 0.2]}}, "backward": {"rev-vdW-DF2_zero_point_change_to_the_top_eV": 0.0, "rev-vdW-DF2_prefactor_over_the_top_at_300_°C_per_s": "1.1e+13", "log10_rate_constant_per_s": {"rev-vdW-DF2": [3.4, 5.2, 6.4], "r²SCAN+rVV10": [-0.9, 1.6, 3.3], "optB88-vdW": [6.0, 7.3, 8.2], "RPBE": [3.1, 4.9, 6.1], "range": [6.9, 5.7, 4.9], "range_without_RPBE": [6.9, 5.7, 4.9]}}}, "in_rev-vdW-DF2": {"apart": {"cyclo[C(CH2CH3)(SiH)CHCHCHCH]*": "Si to 1 Co and 2 Si", "(EtCp)*": "C to 1 Si; C to 1 Co and 1 Si (×2)", "SiH*": "Si to 3 Co and 4 Si"}, "along_the_path": {"before": {"eV_against_the_top_on_the_structures_mesh": -0.16, "parting_C8–Si9_Å": 2.03, "bonded": "Si to 1 Co and 2 Si; C to 1 Si"}, "top": {"eV_against_the_top_on_the_structures_mesh": 0.0, "parting_C8–Si9_Å": 2.57, "bonded": "Si to 1 Co and 2 Si; C to 1 Si"}, "after": {"eV_against_the_top_on_the_structures_mesh": -0.05, "parting_C8–Si9_Å": 3.1, "bonded": "Si to 1 Co and 2 Si; C to 1 Si"}}, "at_the_top": {"bonds_to_the_slab_Å": {"Si9–Co(s)": [2.35], "Si9–Si(s)": [2.39, 2.41], "C11–Si(s)": [2.02]}, "own_bonds_Å": {"C1–C5": 1.53, "C5–C8": 1.51, "Si9–H10": 1.5, "C8–C11": 1.49, "C11–C13": 1.47, "C13–C15": 1.38, "C8–C17": 1.41, "C15–C17": 1.42}, "bader_charge_e": -0.26, "bader_charges_e": {"C1": 0.03, "C5": 0.05, "C8": -0.11, "Si9": 0.81, "C11": -0.49, "C13": -0.05, "C15": -0.02, "C17": -0.07}, "work_function_eV": {"clean": 5.15, "with_it": 4.19}, "d_band_centre_of_the_bonded_atoms_when_clean_eV": -1.26, "largest_move_of_a_slab_atom_Å": 0.1, "wavenumbers_cm-1": "105i 51 73 83 89 139 164 181 223 231 235 292 308 420 532 546 595 624 685 743 753 809 839 842 887 906 976 986 1024 1039 1063 1089 1120 1217 1226 1256 1325 1361 1371 1386 1421 1447 1449 1481 2089 2893 2912 2948 2976 3010 3018 3099 3114 3129", "structure_Å": "C1 0.00 0.00 4.04; H2 0.62 0.06 4.95; H3 -1.05 -0.04 4.36; H4 0.13 0.93 3.48; C5 0.33 -1.23 3.21; H6 0.07 -2.14 3.78; H7 -0.31 -1.27 2.31; C8 1.77 -1.41 2.78; Si9 2.18 0.76 1.47; H10 2.23 1.70 2.64; C11 2.18 -2.66 2.08; H12 1.51 -3.52 2.29; C13 3.60 -2.85 2.42; H14 4.19 -3.70 2.10; C15 4.03 -1.77 3.17; H16 5.06 -1.59 3.49; C17 2.93 -0.92 3.43; H18 2.95 -0.06 4.09; Co(s) 2.18 1.62 -0.71; Si(s) 0.26 0.44 0.06; Si(s) 4.09 0.46 0.06; Si(s) 2.13 -2.74 0.06"}}, "run_times": ["a search for a fragment's poses with the learned potential PET-MAD (126 atoms): 1,300 s on 16 vCPUs (Intel Xeon).", "a search for a step's saddles with the learned potential PET-MAD (126 atoms): 1,739 s on 16 vCPUs (AMD EPYC).", "rev-vdW-DF2 search for a saddle and its ends in our DFT code, with the learned potential PET-MAD choosing the steps (126 atoms): 561 s on 16 vCPUs (AMD EPYC).", "rev-vdW-DF2 relaxation of a slab in our DFT code (108 atoms): 32 s on 16 vCPUs (AMD EPYC).", "rev-vdW-DF2 single point on a slab in our DFT code, with a search for lower electronic states, 3 runs (108 to 126 atoms): 27 to 418 s each on 16 vCPUs (AMD EPYC).", "r²SCAN+rVV10 single point on a slab in our DFT code, with a search for lower electronic states, 2 runs (108 to 126 atoms): 159 to 415 s each on 16 vCPUs (AMD EPYC, Intel Xeon).", "optB88-vdW single point on a slab in our DFT code, with a search for lower electronic states, 2 runs (108 to 126 atoms): 43 to 53 s each on 16 vCPUs (AMD EPYC).", "RPBE single point on a slab in our DFT code, with a search for lower electronic states, 2 runs (108 to 126 atoms): 38 to 57 s each on 16 vCPUs (AMD EPYC).", "searches for saddles and their ends with a learned potential, and not DFT (126 atoms): 22 s on one shared H100.", "rev-vdW-DF2 force constants of an adsorbate by finite differences in our DFT code, 3 runs (126 atoms): 604 to 1,618 s each on 16 vCPUs (AMD EPYC, Intel Xeon)."]}